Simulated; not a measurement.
{"formula": "Hf2In2C", "space_group": "R-3m", "property": "plasma frequency and Fermi velocity", "method": {"name": "r²SCAN", "program": "The DFT code and BoltzTraP2 26.3.1", "known_error": "In our tests on 28 metals, its plasma frequencies missed the measured ones by 13% in the median and were mostly too high, most of all in the magnets Fe and FeSn, at 1.7 and 2.6 times the measured."}, "notes": ["BoltzTraP2 interpolated the bands from 1909 irreducible k-points. The sums over the Fermi surface are at 300 K, without spin–orbit coupling. The plasma frequency is Drude's, unscreened. All electrons are taken to have one mean free path λ, which isn't calculated. Correlations that make electrons heavier are left out."], "structure": {"cell": {"a": 3.331, "c": 30.341}, "sites": [["Hf", "6c", 0, 0, 0.2935], ["In", "6c", 0, 0, 0.4539], ["C", "3a", 0, 0, 0]], "relaxed_in": "r²SCAN", "starting_structure": "a calculated one from the Alexandria database"}, "values": {"plasma_frequency_eV": 4.9, "rms_fermi_velocity_1e5_m_per_s": 7.37, "resistivity_times_mean_free_path_1e-16_ohm_m2": 15.4, "lowest_plasma_frequency_eV": 2.37, "highest_plasma_frequency_eV": 5.76, "resistivity_times_mean_free_path_along_best_axis_1e-16_ohm_m2": 11.2, "resistivity_times_mean_free_path_along_worst_axis_1e-16_ohm_m2": 61.6}, "ground_state": {"method": "r²SCAN", "program": "dft", "energy_above_hull_meV_per_atom": 34, "magnetic_order": "none"}, "notes_on_the_results": {"notes": ["The plasma frequency is 5.76 eV in the ab plane and 2.37 along c, with a root mean square of 4.90. On their own k-mesh, these sums have 0.33 states per eV and atom at the Fermi level.", "The resistivity times λ is 11.2 × 10⁻¹⁶ Ω m² in the ab plane and 61.6 along c, with a harmonic mean of 15.4."]}, "run_times": {"this_property": ["r²SCAN single point with band energies, 5 runs (5 atoms, 432 k-points): from 14 s (bands at 88 k-points) to 57 s (bands at 320 k-points) on 4 vCPUs (Intel Xeon), summing to 2.5 min.", "r²SCAN single point with band energies, 2 runs (5 atoms, 432 k-points): 7 s (bands at 595 k-points) and 29 s (bands at 1,909 k-points) on 16 vCPUs (Intel Xeon).", "BoltzTraP2, band interpolation and Boltzmann transport, 4 runs (5 atoms, 4 bands): from 7 s (595 irreducible k-points) to 24 s (1,909 irreducible k-points) on 4 vCPUs (Intel Xeon), summing to 47 s.", "Together these used 23 vCPU-minutes."]}}